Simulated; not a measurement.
{"series": "on β-Si₃N₄(0001) with 6.0 NH₂ and 6.0 NH per nm²: first SiH₂L₂ binds at N–H and loses L as HL; and in this step NH₃ replaces the grafted group's L with NH₂, releasing HL, helped by one NH₃ from the gas, which passes the proton on", "what_changes": "the ligand L", "about": "These values are gathered from the members' own records, and the series may have further members that aren't given here. A pair of members is compared in the methods that have both. The methods disagree on it if two put it in opposite orders, each by more than any stated margin, and it's otherwise too close to tell if one is within that margin. Signs are counted likewise. A percentage is null where the mean size is within the margin. Agreement between methods doesn't show that they're right.", "quantities": [{"quantity": "the barrier from the lowest earlier minimum on the surface to the saddle, in eV", "methods_and_checks": ["Plane-wave PAW DFT on slabs in VASP 6.6.1, with no zero-point terms. A learned potential proposed the structures, r²SCAN+rVV10 converged them, and any other method is a single point on those. This sort of step missed our check against measurements. Against 4 measured apparent activation energies, of silanes with silica's OH and of water with Al–CH₃, with zero-point terms added, r²SCAN+rVV10 was off by 0.27 eV on average (31% of their mean size), and too low in 2. On the same structures the error was 0.26 eV (30%) in HSE06-D3(BJ), 0.28 eV (33%) in rev-vdW-DF2, 0.48 eV (56%) in RPBE. Of 5 differences over 0.3 eV between those cases, r²SCAN+rVV10 had the right sign in 3, and was off by 0.45 eV (55%) on average. One reference was measured in supercritical CO₂, and one is our slope through two measured rates. No barrier of a metal precursor, or on a nitride, was checked. As a rough test of energies, one molecule's ligand exchanges in r²SCAN+rVV10 released this share of a whole cycle's measured heat, which includes the film's condensation: 72% for Al₂O₃. These checks, and any counts of repeated searches, are from calculations in our DFT code, another code. On our DFT code's structures for 81 cases, VASP's barriers and energies differed from that code's by a mean 0.016 eV in r²SCAN+rVV10 (1.4% of their mean size), by 0.009 eV or less in HSE06-D3(BJ) and RPBE (under 1%), and by 0.031 eV in rev-vdW-DF2 (3%). In the 38 quickest of 64 cases that were repeated whole, r²SCAN+rVV10's values differed by a median 0.013 eV (1%). But three of those searches ended with another path or site, and had values up to fourfold, or 1.5 eV, apart. RPBE has no dispersion term, so can put a state that dispersion binds, as it does a large adsorbed molecule, far too high. The methods' agreement is therefore also counted without it. A value “on a cluster” is a hybrid's on the slab, corrected to the named method on a cluster that is cut from it, and so isn't independent of that hybrid's."], "members": [{"member": "NEt₂", "r²SCAN+rVV10": 1.13, "CCSD(T) on a cluster": 1.44, "HSE06-D3(BJ)": 1.23, "rev-vdW-DF2": 1.13, "RPBE": 1.49, "ωB97M-V on a cluster": 1.42}, {"member": "NHtBu", "note": "Its own record lists a doubt.", "r²SCAN+rVV10": 1.18, "CCSD(T) on a cluster": 1.48, "HSE06-D3(BJ)": 1.27, "rev-vdW-DF2": 1.13, "RPBE": 1.3, "ωB97M-V on a cluster": 1.46}], "agreement": {"margin": 0.03, "all methods but CCSD(T) on a cluster and RPBE and ωB97M-V on a cluster": {"on_each_member's_sign": {"agree": 2, "disagree": 0}, "on_each_pair's_order": {"agree": 0, "disagree": 0, "too_close_to_tell": 1}}, "all methods": {"on_each_member's_sign": {"agree": 2, "disagree": 0}, "on_each_pair's_order": {"agree": 0, "disagree": 1}}, "HSE06-D3(BJ) against r²SCAN+rVV10": {"on_each_member's_sign": {"agree": 2, "disagree": 0}, "on_each_pair's_order": {"agree": 1, "disagree": 0}, "mean_difference": 0.095, "mean_absolute_difference_as_percent_of_the_mean_size": 8.2, "mean_absolute_difference_in_changes_between_members_as_percent_of_their_mean_size": 20.0}, "rev-vdW-DF2 against r²SCAN+rVV10": {"on_each_member's_sign": {"agree": 2, "disagree": 0}, "on_each_pair's_order": {"agree": 0, "disagree": 0, "too_close_to_tell": 1}, "mean_difference": -0.025, "mean_absolute_difference_as_percent_of_the_mean_size": 2.2, "mean_absolute_difference_in_changes_between_members_as_percent_of_their_mean_size": 100.0}, "CCSD(T) on a cluster against r²SCAN+rVV10": {"on_each_member's_sign": {"agree": 2, "disagree": 0}, "on_each_pair's_order": {"agree": 1, "disagree": 0}, "mean_difference": 0.305, "mean_absolute_difference_as_percent_of_the_mean_size": 26.4, "mean_absolute_difference_in_changes_between_members_as_percent_of_their_mean_size": 20.0}, "RPBE against r²SCAN+rVV10": {"on_each_member's_sign": {"agree": 2, "disagree": 0}, "on_each_pair's_order": {"agree": 0, "disagree": 1}, "mean_difference": 0.24, "mean_absolute_difference_as_percent_of_the_mean_size": 20.8, "mean_absolute_difference_in_changes_between_members_as_percent_of_their_mean_size": 480.0}, "ωB97M-V on a cluster against r²SCAN+rVV10": {"on_each_member's_sign": {"agree": 2, "disagree": 0}, "on_each_pair's_order": {"agree": 1, "disagree": 0}, "mean_difference": 0.285, "mean_absolute_difference_as_percent_of_the_mean_size": 24.7, "mean_absolute_difference_in_changes_between_members_as_percent_of_their_mean_size": 20.0}}}, {"quantity": "the largest rise on the whole way from the reactants to the products, any desorption included, in eV", "methods_and_checks": ["Plane-wave PAW DFT on slabs in VASP 6.6.1, with no zero-point terms. A learned potential proposed the structures, r²SCAN+rVV10 converged them, and any other method is a single point on those. This sort of step missed our check against measurements. Against 4 measured apparent activation energies, of silanes with silica's OH and of water with Al–CH₃, with zero-point terms added, r²SCAN+rVV10 was off by 0.27 eV on average (31% of their mean size), and too low in 2. On the same structures the error was 0.26 eV (30%) in HSE06-D3(BJ), 0.28 eV (33%) in rev-vdW-DF2, 0.48 eV (56%) in RPBE. Of 5 differences over 0.3 eV between those cases, r²SCAN+rVV10 had the right sign in 3, and was off by 0.45 eV (55%) on average. One reference was measured in supercritical CO₂, and one is our slope through two measured rates. No barrier of a metal precursor, or on a nitride, was checked. As a rough test of energies, one molecule's ligand exchanges in r²SCAN+rVV10 released this share of a whole cycle's measured heat, which includes the film's condensation: 72% for Al₂O₃. These checks, and any counts of repeated searches, are from calculations in our DFT code, another code. On our DFT code's structures for 81 cases, VASP's barriers and energies differed from that code's by a mean 0.016 eV in r²SCAN+rVV10 (1.4% of their mean size), by 0.009 eV or less in HSE06-D3(BJ) and RPBE (under 1%), and by 0.031 eV in rev-vdW-DF2 (3%). In the 38 quickest of 64 cases that were repeated whole, r²SCAN+rVV10's values differed by a median 0.013 eV (1%). But three of those searches ended with another path or site, and had values up to fourfold, or 1.5 eV, apart. RPBE has no dispersion term, so can put a state that dispersion binds, as it does a large adsorbed molecule, far too high. The methods' agreement is therefore also counted without it. A value “on a cluster” is a hybrid's on the slab, corrected to the named method on a cluster that is cut from it, and so isn't independent of that hybrid's."], "members": [{"member": "NEt₂", "r²SCAN+rVV10": 1.13, "CCSD(T) on a cluster": 1.44, "HSE06-D3(BJ)": 1.23, "rev-vdW-DF2": 1.13, "RPBE": 1.49, "ωB97M-V on a cluster": 1.42}, {"member": "NHtBu", "note": "Its own record lists a doubt.", "r²SCAN+rVV10": 1.18, "CCSD(T) on a cluster": 1.48, "HSE06-D3(BJ)": 1.27, "rev-vdW-DF2": 1.13, "RPBE": 1.3, "ωB97M-V on a cluster": 1.46}], "agreement": {"margin": 0.03, "all methods but CCSD(T) on a cluster and RPBE and ωB97M-V on a cluster": {"on_each_member's_sign": {"agree": 2, "disagree": 0}, "on_each_pair's_order": {"agree": 0, "disagree": 0, "too_close_to_tell": 1}}, "all methods": {"on_each_member's_sign": {"agree": 2, "disagree": 0}, "on_each_pair's_order": {"agree": 0, "disagree": 1}}, "HSE06-D3(BJ) against r²SCAN+rVV10": {"on_each_member's_sign": {"agree": 2, "disagree": 0}, "on_each_pair's_order": {"agree": 1, "disagree": 0}, "mean_difference": 0.095, "mean_absolute_difference_as_percent_of_the_mean_size": 8.2, "mean_absolute_difference_in_changes_between_members_as_percent_of_their_mean_size": 20.0}, "rev-vdW-DF2 against r²SCAN+rVV10": {"on_each_member's_sign": {"agree": 2, "disagree": 0}, "on_each_pair's_order": {"agree": 0, "disagree": 0, "too_close_to_tell": 1}, "mean_difference": -0.025, "mean_absolute_difference_as_percent_of_the_mean_size": 2.2, "mean_absolute_difference_in_changes_between_members_as_percent_of_their_mean_size": 100.0}, "CCSD(T) on a cluster against r²SCAN+rVV10": {"on_each_member's_sign": {"agree": 2, "disagree": 0}, "on_each_pair's_order": {"agree": 1, "disagree": 0}, "mean_difference": 0.305, "mean_absolute_difference_as_percent_of_the_mean_size": 26.4, "mean_absolute_difference_in_changes_between_members_as_percent_of_their_mean_size": 20.0}, "RPBE against r²SCAN+rVV10": {"on_each_member's_sign": {"agree": 2, "disagree": 0}, "on_each_pair's_order": {"agree": 0, "disagree": 1}, "mean_difference": 0.24, "mean_absolute_difference_as_percent_of_the_mean_size": 20.8, "mean_absolute_difference_in_changes_between_members_as_percent_of_their_mean_size": 480.0}, "ωB97M-V on a cluster against r²SCAN+rVV10": {"on_each_member's_sign": {"agree": 2, "disagree": 0}, "on_each_pair's_order": {"agree": 1, "disagree": 0}, "mean_difference": 0.285, "mean_absolute_difference_as_percent_of_the_mean_size": 24.7, "mean_absolute_difference_in_changes_between_members_as_percent_of_their_mean_size": 20.0}}}, {"quantity": "the saddle's energy from the gas, in eV", "methods_and_checks": ["Plane-wave PAW DFT on slabs in VASP 6.6.1, with no zero-point terms. A learned potential proposed the structures, r²SCAN+rVV10 converged them, and any other method is a single point on those. This sort of step missed our check against measurements. Against 4 measured apparent activation energies, of silanes with silica's OH and of water with Al–CH₃, with zero-point terms added, r²SCAN+rVV10 was off by 0.27 eV on average (31% of their mean size), and too low in 2. On the same structures the error was 0.26 eV (30%) in HSE06-D3(BJ), 0.28 eV (33%) in rev-vdW-DF2, 0.48 eV (56%) in RPBE. Of 5 differences over 0.3 eV between those cases, r²SCAN+rVV10 had the right sign in 3, and was off by 0.45 eV (55%) on average. One reference was measured in supercritical CO₂, and one is our slope through two measured rates. No barrier of a metal precursor, or on a nitride, was checked. As a rough test of energies, one molecule's ligand exchanges in r²SCAN+rVV10 released this share of a whole cycle's measured heat, which includes the film's condensation: 72% for Al₂O₃. These checks, and any counts of repeated searches, are from calculations in our DFT code, another code. On our DFT code's structures for 81 cases, VASP's barriers and energies differed from that code's by a mean 0.016 eV in r²SCAN+rVV10 (1.4% of their mean size), by 0.009 eV or less in HSE06-D3(BJ) and RPBE (under 1%), and by 0.031 eV in rev-vdW-DF2 (3%). In the 38 quickest of 64 cases that were repeated whole, r²SCAN+rVV10's values differed by a median 0.013 eV (1%). But three of those searches ended with another path or site, and had values up to fourfold, or 1.5 eV, apart. RPBE has no dispersion term, so can put a state that dispersion binds, as it does a large adsorbed molecule, far too high. The methods' agreement is therefore also counted without it. A value “on a cluster” is a hybrid's on the slab, corrected to the named method on a cluster that is cut from it, and so isn't independent of that hybrid's."], "members": [{"member": "NEt₂", "r²SCAN+rVV10": 0.43, "CCSD(T) on a cluster": 0.78, "HSE06-D3(BJ)": 0.53, "rev-vdW-DF2": 0.47, "RPBE": 1.33, "ωB97M-V on a cluster": 0.76}, {"member": "NHtBu", "note": "Its own record lists a doubt.", "r²SCAN+rVV10": 0.42, "CCSD(T) on a cluster": 0.77, "HSE06-D3(BJ)": 0.53, "rev-vdW-DF2": 0.43, "RPBE": 1.14, "ωB97M-V on a cluster": 0.75}], "agreement": {"margin": 0.03, "all methods but CCSD(T) on a cluster and RPBE and ωB97M-V on a cluster": {"on_each_member's_sign": {"agree": 2, "disagree": 0}, "on_each_pair's_order": {"agree": 0, "disagree": 0, "too_close_to_tell": 1}}, "all methods": {"on_each_member's_sign": {"agree": 2, "disagree": 0}, "on_each_pair's_order": {"agree": 0, "disagree": 0, "too_close_to_tell": 1}}, "HSE06-D3(BJ) against r²SCAN+rVV10": {"on_each_member's_sign": {"agree": 2, "disagree": 0}, "on_each_pair's_order": {"agree": 0, "disagree": 0, "too_close_to_tell": 1}, "mean_difference": 0.105, "mean_absolute_difference_as_percent_of_the_mean_size": 24.7, "mean_absolute_difference_in_changes_between_members_as_percent_of_their_mean_size": null}, "rev-vdW-DF2 against r²SCAN+rVV10": {"on_each_member's_sign": {"agree": 2, "disagree": 0}, "on_each_pair's_order": {"agree": 0, "disagree": 0, "too_close_to_tell": 1}, "mean_difference": 0.025, "mean_absolute_difference_as_percent_of_the_mean_size": 5.9, "mean_absolute_difference_in_changes_between_members_as_percent_of_their_mean_size": null}, "CCSD(T) on a cluster against r²SCAN+rVV10": {"on_each_member's_sign": {"agree": 2, "disagree": 0}, "on_each_pair's_order": {"agree": 0, "disagree": 0, "too_close_to_tell": 1}, "mean_difference": 0.35, "mean_absolute_difference_as_percent_of_the_mean_size": 82.4, "mean_absolute_difference_in_changes_between_members_as_percent_of_their_mean_size": null}, "RPBE against r²SCAN+rVV10": {"on_each_member's_sign": {"agree": 2, "disagree": 0}, "on_each_pair's_order": {"agree": 0, "disagree": 0, "too_close_to_tell": 1}, "mean_difference": 0.81, "mean_absolute_difference_as_percent_of_the_mean_size": 190.6, "mean_absolute_difference_in_changes_between_members_as_percent_of_their_mean_size": null}, "ωB97M-V on a cluster against r²SCAN+rVV10": {"on_each_member's_sign": {"agree": 2, "disagree": 0}, "on_each_pair's_order": {"agree": 0, "disagree": 0, "too_close_to_tell": 1}, "mean_difference": 0.33, "mean_absolute_difference_as_percent_of_the_mean_size": 77.6, "mean_absolute_difference_in_changes_between_members_as_percent_of_their_mean_size": null}}}, {"quantity": "the adsorption energy, in eV", "methods_and_checks": ["Plane-wave PAW DFT on slabs in VASP 6.6.1, with no zero-point terms. A learned potential proposed the structures, r²SCAN+rVV10 converged them, and any other method is a single point on those. This sort of step missed our check against measurements. Against 4 measured apparent activation energies, of silanes with silica's OH and of water with Al–CH₃, with zero-point terms added, r²SCAN+rVV10 was off by 0.27 eV on average (31% of their mean size), and too low in 2. On the same structures the error was 0.26 eV (30%) in HSE06-D3(BJ), 0.28 eV (33%) in rev-vdW-DF2, 0.48 eV (56%) in RPBE. Of 5 differences over 0.3 eV between those cases, r²SCAN+rVV10 had the right sign in 3, and was off by 0.45 eV (55%) on average. One reference was measured in supercritical CO₂, and one is our slope through two measured rates. No barrier of a metal precursor, or on a nitride, was checked. As a rough test of energies, one molecule's ligand exchanges in r²SCAN+rVV10 released this share of a whole cycle's measured heat, which includes the film's condensation: 72% for Al₂O₃. These checks, and any counts of repeated searches, are from calculations in our DFT code, another code. On our DFT code's structures for 81 cases, VASP's barriers and energies differed from that code's by a mean 0.016 eV in r²SCAN+rVV10 (1.4% of their mean size), by 0.009 eV or less in HSE06-D3(BJ) and RPBE (under 1%), and by 0.031 eV in rev-vdW-DF2 (3%). In the 38 quickest of 64 cases that were repeated whole, r²SCAN+rVV10's values differed by a median 0.013 eV (1%). But three of those searches ended with another path or site, and had values up to fourfold, or 1.5 eV, apart. RPBE has no dispersion term, so can put a state that dispersion binds, as it does a large adsorbed molecule, far too high. The methods' agreement is therefore also counted without it. A value “on a cluster” is a hybrid's on the slab, corrected to the named method on a cluster that is cut from it, and so isn't independent of that hybrid's."], "members": [{"member": "NEt₂", "r²SCAN+rVV10": -0.7, "CCSD(T) on a cluster": -0.66, "HSE06-D3(BJ)": -0.7, "rev-vdW-DF2": -0.66, "RPBE": -0.17, "ωB97M-V on a cluster": -0.67}, {"member": "NHtBu", "note": "Its own record lists a doubt.", "r²SCAN+rVV10": -0.75, "CCSD(T) on a cluster": -0.71, "HSE06-D3(BJ)": -0.74, "rev-vdW-DF2": -0.7, "RPBE": -0.17, "ωB97M-V on a cluster": -0.71}], "agreement": {"margin": 0.03, "all methods but CCSD(T) on a cluster and RPBE and ωB97M-V on a cluster": {"on_each_member's_sign": {"agree": 2, "disagree": 0}, "on_each_pair's_order": {"agree": 1, "disagree": 0}}, "all methods": {"on_each_member's_sign": {"agree": 2, "disagree": 0}, "on_each_pair's_order": {"agree": 0, "disagree": 0, "too_close_to_tell": 1}}, "HSE06-D3(BJ) against r²SCAN+rVV10": {"on_each_member's_sign": {"agree": 2, "disagree": 0}, "on_each_pair's_order": {"agree": 1, "disagree": 0}, "mean_difference": 0.005, "mean_absolute_difference_as_percent_of_the_mean_size": 0.7, "mean_absolute_difference_in_changes_between_members_as_percent_of_their_mean_size": 20.0}, "rev-vdW-DF2 against r²SCAN+rVV10": {"on_each_member's_sign": {"agree": 2, "disagree": 0}, "on_each_pair's_order": {"agree": 1, "disagree": 0}, "mean_difference": 0.045, "mean_absolute_difference_as_percent_of_the_mean_size": 6.2, "mean_absolute_difference_in_changes_between_members_as_percent_of_their_mean_size": 20.0}, "CCSD(T) on a cluster against r²SCAN+rVV10": {"on_each_member's_sign": {"agree": 2, "disagree": 0}, "on_each_pair's_order": {"agree": 1, "disagree": 0}, "mean_difference": 0.04, "mean_absolute_difference_as_percent_of_the_mean_size": 5.5, "mean_absolute_difference_in_changes_between_members_as_percent_of_their_mean_size": 0.0}, "RPBE against r²SCAN+rVV10": {"on_each_member's_sign": {"agree": 2, "disagree": 0}, "on_each_pair's_order": {"agree": 0, "disagree": 0, "too_close_to_tell": 1}, "mean_difference": 0.555, "mean_absolute_difference_as_percent_of_the_mean_size": 76.6, "mean_absolute_difference_in_changes_between_members_as_percent_of_their_mean_size": 100.0}, "ωB97M-V on a cluster against r²SCAN+rVV10": {"on_each_member's_sign": {"agree": 2, "disagree": 0}, "on_each_pair's_order": {"agree": 1, "disagree": 0}, "mean_difference": 0.035, "mean_absolute_difference_as_percent_of_the_mean_size": 4.8, "mean_absolute_difference_in_changes_between_members_as_percent_of_their_mean_size": 20.0}}}, {"quantity": "the reaction energy, in eV", "methods_and_checks": ["Plane-wave PAW DFT on slabs in VASP 6.6.1, with no zero-point terms. A learned potential proposed the structures, r²SCAN+rVV10 converged them, and any other method is a single point on those. This sort of step missed our check against measurements. Against 4 measured apparent activation energies, of silanes with silica's OH and of water with Al–CH₃, with zero-point terms added, r²SCAN+rVV10 was off by 0.27 eV on average (31% of their mean size), and too low in 2. On the same structures the error was 0.26 eV (30%) in HSE06-D3(BJ), 0.28 eV (33%) in rev-vdW-DF2, 0.48 eV (56%) in RPBE. Of 5 differences over 0.3 eV between those cases, r²SCAN+rVV10 had the right sign in 3, and was off by 0.45 eV (55%) on average. One reference was measured in supercritical CO₂, and one is our slope through two measured rates. No barrier of a metal precursor, or on a nitride, was checked. As a rough test of energies, one molecule's ligand exchanges in r²SCAN+rVV10 released this share of a whole cycle's measured heat, which includes the film's condensation: 72% for Al₂O₃. These checks, and any counts of repeated searches, are from calculations in our DFT code, another code. On our DFT code's structures for 81 cases, VASP's barriers and energies differed from that code's by a mean 0.016 eV in r²SCAN+rVV10 (1.4% of their mean size), by 0.009 eV or less in HSE06-D3(BJ) and RPBE (under 1%), and by 0.031 eV in rev-vdW-DF2 (3%). In the 38 quickest of 64 cases that were repeated whole, r²SCAN+rVV10's values differed by a median 0.013 eV (1%). But three of those searches ended with another path or site, and had values up to fourfold, or 1.5 eV, apart. RPBE has no dispersion term, so can put a state that dispersion binds, as it does a large adsorbed molecule, far too high. The methods' agreement is therefore also counted without it. A value “on a cluster” is a hybrid's on the slab, corrected to the named method on a cluster that is cut from it, and so isn't independent of that hybrid's."], "members": [{"member": "NEt₂", "r²SCAN+rVV10": 0.14, "CCSD(T) on a cluster": 0.17, "HSE06-D3(BJ)": 0.15, "rev-vdW-DF2": 0.13, "RPBE": -0.37, "ωB97M-V on a cluster": 0.15}, {"member": "NHtBu", "note": "Its own record lists a doubt.", "r²SCAN+rVV10": 0.1, "CCSD(T) on a cluster": 0.14, "HSE06-D3(BJ)": 0.14, "rev-vdW-DF2": 0.09, "RPBE": -0.31, "ωB97M-V on a cluster": 0.13}], "agreement": {"margin": 0.03, "all methods but CCSD(T) on a cluster and RPBE and ωB97M-V on a cluster": {"on_each_member's_sign": {"agree": 2, "disagree": 0}, "on_each_pair's_order": {"agree": 0, "disagree": 0, "too_close_to_tell": 1}}, "all methods": {"on_each_member's_sign": {"agree": 0, "disagree": 2}, "on_each_pair's_order": {"agree": 0, "disagree": 1}}, "HSE06-D3(BJ) against r²SCAN+rVV10": {"on_each_member's_sign": {"agree": 2, "disagree": 0}, "on_each_pair's_order": {"agree": 0, "disagree": 0, "too_close_to_tell": 1}, "mean_difference": 0.025, "mean_absolute_difference_as_percent_of_the_mean_size": 20.8, "mean_absolute_difference_in_changes_between_members_as_percent_of_their_mean_size": 75.0}, "rev-vdW-DF2 against r²SCAN+rVV10": {"on_each_member's_sign": {"agree": 2, "disagree": 0}, "on_each_pair's_order": {"agree": 1, "disagree": 0}, "mean_difference": -0.01, "mean_absolute_difference_as_percent_of_the_mean_size": 8.3, "mean_absolute_difference_in_changes_between_members_as_percent_of_their_mean_size": 0.0}, "CCSD(T) on a cluster against r²SCAN+rVV10": {"on_each_member's_sign": {"agree": 2, "disagree": 0}, "on_each_pair's_order": {"agree": 0, "disagree": 0, "too_close_to_tell": 1}, "mean_difference": 0.035, "mean_absolute_difference_as_percent_of_the_mean_size": 29.2, "mean_absolute_difference_in_changes_between_members_as_percent_of_their_mean_size": 25.0}, "RPBE against r²SCAN+rVV10": {"on_each_member's_sign": {"agree": 0, "disagree": 2}, "on_each_pair's_order": {"agree": 0, "disagree": 1}, "mean_difference": -0.46, "mean_absolute_difference_as_percent_of_the_mean_size": 383.3, "mean_absolute_difference_in_changes_between_members_as_percent_of_their_mean_size": 250.0}, "ωB97M-V on a cluster against r²SCAN+rVV10": {"on_each_member's_sign": {"agree": 2, "disagree": 0}, "on_each_pair's_order": {"agree": 0, "disagree": 0, "too_close_to_tell": 1}, "mean_difference": 0.02, "mean_absolute_difference_as_percent_of_the_mean_size": 16.7, "mean_absolute_difference_in_changes_between_members_as_percent_of_their_mean_size": 50.0}}}]}